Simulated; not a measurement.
{"series": "surface segregation, as the face changes (dopant: Se; its sublattice: anion sites; crystal: InP; cover: none)", "what_changes": "the face", "about": "These values are gathered from the members' own records, and the series may have further members that aren't given here. A pair of members is compared in the methods that have both. The methods disagree on it if two put it in opposite orders, each by more than any stated margin, and it's otherwise too close to tell if one is within that margin. Signs are counted likewise. A percentage is null where the mean size is within the margin. Agreement between methods doesn't show that they're right.", "quantities": [{"quantity": "the segregation energy from a deep layer to the lowest site in the outermost layer of the atoms that it replaces, with any cover left in place, in eV", "methods_and_checks": ["Plane-wave PAW DFT on slabs in the DFT code, with no zero-point terms. The structures were relaxed with r²SCAN+rVV10, and any other method is a single point on those. This sort of step missed our check against measurements. Against 6 measured segregation enthalpies on Si(001) and Ge(001), r²SCAN+rVV10 was off by 0.29 eV on average (53% of their mean size), and too low in 4. On the same structures the error was 0.30 eV (53%) in HSE06-D3(BJ), 0.26 eV (47%) in rev-vdW-DF2, 0.28 eV (51%) in RPBE. Of 9 differences over 0.3 eV between those cases, r²SCAN+rVV10 had the right sign in 8, and was off by 0.39 eV (72%) on average. The references are all one laboratory's, from growth that may not have reached equilibrium, and no compound was checked. RPBE has no dispersion term, so can put a state that dispersion binds, as it does a large adsorbed molecule, far too high. The methods' agreement is therefore also counted without it. "], "members": [{"member": "(001)-2×4 with mixed dimers", "note": "Its own record lists a doubt. Its deep reference's carrier lies at the surface, so the value depends on that depth.", "r²SCAN+rVV10": -0.84, "HSE06-D3(BJ)": -0.9, "rev-vdW-DF2": -0.67, "RPBE": -0.6}, {"member": "(110)", "note": "The program warned of one of its states in HSE06-D3(BJ).", "r²SCAN+rVV10": -1.12, "HSE06-D3(BJ)": -1.23, "rev-vdW-DF2": -0.86, "RPBE": -0.87}], "agreement": {"margin": 0.03, "all methods but RPBE": {"on_each_member's_sign": {"agree": 2, "disagree": 0}, "on_each_pair's_order": {"agree": 1, "disagree": 0}}, "all methods": {"on_each_member's_sign": {"agree": 2, "disagree": 0}, "on_each_pair's_order": {"agree": 1, "disagree": 0}}, "HSE06-D3(BJ) against r²SCAN+rVV10": {"on_each_member's_sign": {"agree": 2, "disagree": 0}, "on_each_pair's_order": {"agree": 1, "disagree": 0}, "mean_difference": -0.085, "mean_absolute_difference_as_percent_of_the_mean_size": 8.7, "mean_absolute_difference_in_changes_between_members_as_percent_of_their_mean_size": 17.9}, "rev-vdW-DF2 against r²SCAN+rVV10": {"on_each_member's_sign": {"agree": 2, "disagree": 0}, "on_each_pair's_order": {"agree": 1, "disagree": 0}, "mean_difference": 0.215, "mean_absolute_difference_as_percent_of_the_mean_size": 21.9, "mean_absolute_difference_in_changes_between_members_as_percent_of_their_mean_size": 32.1}, "RPBE against r²SCAN+rVV10": {"on_each_member's_sign": {"agree": 2, "disagree": 0}, "on_each_pair's_order": {"agree": 1, "disagree": 0}, "mean_difference": 0.245, "mean_absolute_difference_as_percent_of_the_mean_size": 25.0, "mean_absolute_difference_in_changes_between_members_as_percent_of_their_mean_size": 3.6}}}, {"quantity": "the segregation energy from a deep layer to the lowest site in the second outermost layer of the atoms that it replaces, with any cover left in place, in eV", "methods_and_checks": ["Plane-wave PAW DFT on slabs in the DFT code, with no zero-point terms. The structures were relaxed with r²SCAN+rVV10, and any other method is a single point on those. This sort of step missed our check against measurements. Against 6 measured segregation enthalpies on Si(001) and Ge(001), r²SCAN+rVV10 was off by 0.29 eV on average (53% of their mean size), and too low in 4. On the same structures the error was 0.30 eV (53%) in HSE06-D3(BJ), 0.26 eV (47%) in rev-vdW-DF2, 0.28 eV (51%) in RPBE. Of 9 differences over 0.3 eV between those cases, r²SCAN+rVV10 had the right sign in 8, and was off by 0.39 eV (72%) on average. The references are all one laboratory's, from growth that may not have reached equilibrium, and no compound was checked. RPBE has no dispersion term, so can put a state that dispersion binds, as it does a large adsorbed molecule, far too high. The methods' agreement is therefore also counted without it. "], "members": [{"member": "(001)-2×4 with mixed dimers", "note": "Its own record lists a doubt. Its deep reference's carrier lies at the surface, so the value depends on that depth.", "r²SCAN+rVV10": -0.51, "HSE06-D3(BJ)": -0.55, "rev-vdW-DF2": -0.43, "RPBE": -0.4}, {"member": "(110)", "note": "The program warned of one of its states in HSE06-D3(BJ).", "r²SCAN+rVV10": -0.53, "HSE06-D3(BJ)": -0.59, "rev-vdW-DF2": -0.34, "RPBE": -0.39}], "agreement": {"margin": 0.03, "all methods but RPBE": {"on_each_member's_sign": {"agree": 2, "disagree": 0}, "on_each_pair's_order": {"agree": 0, "disagree": 1}}, "all methods": {"on_each_member's_sign": {"agree": 2, "disagree": 0}, "on_each_pair's_order": {"agree": 0, "disagree": 1}}, "HSE06-D3(BJ) against r²SCAN+rVV10": {"on_each_member's_sign": {"agree": 2, "disagree": 0}, "on_each_pair's_order": {"agree": 0, "disagree": 0, "too_close_to_tell": 1}, "mean_difference": -0.05, "mean_absolute_difference_as_percent_of_the_mean_size": 9.6, "mean_absolute_difference_in_changes_between_members_as_percent_of_their_mean_size": null}, "rev-vdW-DF2 against r²SCAN+rVV10": {"on_each_member's_sign": {"agree": 2, "disagree": 0}, "on_each_pair's_order": {"agree": 0, "disagree": 0, "too_close_to_tell": 1}, "mean_difference": 0.135, "mean_absolute_difference_as_percent_of_the_mean_size": 26.0, "mean_absolute_difference_in_changes_between_members_as_percent_of_their_mean_size": null}, "RPBE against r²SCAN+rVV10": {"on_each_member's_sign": {"agree": 2, "disagree": 0}, "on_each_pair's_order": {"agree": 0, "disagree": 0, "too_close_to_tell": 1}, "mean_difference": 0.125, "mean_absolute_difference_as_percent_of_the_mean_size": 24.0, "mean_absolute_difference_in_changes_between_members_as_percent_of_their_mean_size": null}}}]}